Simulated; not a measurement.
{"formula": "CdBeSe2", "space_group": "Pna2_1", "property": "relaxed structure and formation energy", "method": {"name": "r²SCAN", "program": "dft", "known_error": "On compounds other than oxides and halides in our tests, it missed measured formation enthalpies by 0.06 eV per atom and volumes by 1.6% on average. Its competing phases and elements may have used one too. Put on one zero, their energies agreed within 0.13 meV per atom in nine of ten, but about one magnetic run in fifty ended in another state."}, "notes": ["A learned potential took the relaxation's first steps, and DFT finished it. No distortion of lower symmetry was looked for, except any that an order of spins or orbitals brings, so the crystal may be unstable against one.", "The hull is built from a list of measured and predicted phases of these elements, in the same method. Most of those were relaxed by a learned potential and then loosely by DFT, which in a few left the potential's cell as it was.", "A label such as Se1 counts that element's sites, in the structure's order.", "The formation energy is relative to hcp Cd, hcp Be and trigonal Se.", "The gap in r²SCAN is typically 20 to 30% too narrow, by our tests."], "values": {"formation_energy_eV_per_atom": -0.826, "energy_above_hull_meV_per_atom": 26, "cohesive_energy_eV_per_atom": 3.31, "band_gap_eV": 2.38, "gap_is_direct": true, "least_direct_gap_eV": 2.38, "density_g_per_cm3": 5.22, "volume_Å3_per_atom": 22.23, "magnetic_order": "none", "dimensions_of_bonding": 3, "is_polar": true, "nearest_neighbours_Å": {"Be–Se": 2.24, "Cd–Se": 2.64}, "neighbours": {"Cd": "4 Se (1 at 2.64, 2 at 2.65 and 1 at 2.66 Å) [CdSe₄ tetrahedron, angles 104 to 115°]", "Be": "4 Se (1 at 2.24, 1 at 2.25 and 2 at 2.26 Å) [BeSe₄ tetrahedron]", "Se1": "2 Be at 2.24 and 2.26 Å (124° apart) and 2 Cd at 2.64 and 2.65 Å", "Se2": "2 Be at 2.25 and 2.26 Å (121° apart) and 2 Cd at 2.65 and 2.66 Å"}, "shortest_distances_of_other_pairs_Å": {"Cd–Be": 3.84, "Be–Be": 3.94, "Cd–Cd": 3.96}, "lowest_mixture_of_other_formulas": [{"formula": "BeSe", "space_group": "F-43m", "share_of_atoms": 0.5, "formation_energy_eV_per_atom": -0.939, "structure_is_from": "the Materials Project"}, {"formula": "CdSe", "space_group": "P6_3mc", "share_of_atoms": 0.5, "formation_energy_eV_per_atom": -0.765, "structure_is_from": "the Materials Project"}], "energy_above_that_mixture_meV_per_atom": 26}, "structure": {"cell": {"a": 6.785, "b": 8.032, "c": 6.525}, "sites": [["Cd", "4a", 0.0887, 0.1227, 0], ["Be", "4a", 0.0719, 0.6258, 0.0014], ["Se", "4a", 0.0534, 0.5982, 0.6575], ["Se", "4a", 0.109, 0.1518, 0.5961]], "relaxed_in": "r²SCAN", "before_relaxation": {"source": "a calculated one from the Alexandria database", "space_group": "Pna2_1", "cell": {"a": 6.829, "b": 8.083, "c": 6.566}, "sites": [["Cd", "4a", 0.0892, 0.1225, 0], ["Be", "4a", 0.0705, 0.6258, 0.0018], ["Se", "4a", 0.0525, 0.5974, 0.6587], ["Se", "4a", 0.1108, 0.1527, 0.5949]]}}, "notes_on_the_results": {"notes": ["Through its 4 Se, Cd shares corners with 4 Cd (Cd–Se–Cd 97 to 98°) and 8 Be. Through its 4 Se, Be shares corners with 8 Cd and 4 Be (Be–Se–Be 121 to 124°).", "Another structure of this formula, one built by analogy in space group P-4m2, lies 52 meV per atom above the crystal.", "No moments survive from a start with parallel spins.", "The band gap is direct, at Γ."]}, "run_times": {"relaxation_and_ground_state": ["The learned potential PET-MAD, first guess at the structure, which DFT may not use (16 atoms): 8 s on 4 vCPUs (Intel Xeon).", "r²SCAN single point, 2 runs (16 atoms): 35 s (36 k-points, spin-polarised) and 45 s (120 k-points) on 4 vCPUs (AMD EPYC).", "r²SCAN relaxation (16 atoms, 36 k-points, 4 steps): 12 s on 16 vCPUs (AMD EPYC).", "r²SCAN single point with band energies (16 atoms, 36 k-points, bands at 66 k-points): 19 s on 16 vCPUs (AMD EPYC).", "r²SCAN single point with band energies (16 atoms, 36 k-points, bands at 4 k-points): 20 s on 4 vCPUs (AMD EPYC).", "Together these used 15 vCPU-minutes."]}}